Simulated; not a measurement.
{"formula": "LaYO2Te", "space_group": "I4mm", "property": "Seebeck coefficient against doping and temperature", "of": {"carriers": "holes"}, "method": {"name": "Boltzmann equation at a constant relaxation time, on r²SCAN's bands with spin–orbit coupling", "program": "The DFT code and BoltzTraP2 26.3.1", "known_error": "In our only tests with gaps over 1 eV in r²SCAN, on three oxides and TiCoSb, whose gaps reach 2.2 eV, it fell short of all 14 measured coefficients, typically by a third."}, "notes": ["BoltzTraP2 interpolated the bands from 422 k-points that symmetry leaves distinct, and misses further points near the edges by about 1 meV.", "Each mass is that of one parabolic band with as many holes and the same conductivity or Seebeck coefficient.", "The values without an axis are for grains of all orientations side by side.", "While one sign of carrier conducts, the coefficient depends on how the relaxation time changes with energy, and not on its length. The second set of values has scattering in proportion to the density of states, which in doped crystals missed measurements by more, nearly always falling short, and sometimes had the wrong sign.", "The highest power factor is sought among the dopings of 10¹⁷ to 10²¹ per cm³ that give the coefficient the carriers' own sign, and leave the Fermi level within 0.5 eV of the gap.", "Doping only moves the Fermi level in the static crystal's bands, which is crude at 10²¹ per cm³. Phonon drag and polarons are left out, and whether the crystal can be so doped or so heated isn't calculated.", "The remaining notes are on the crystal's structure and ground state.", "The gap in r²SCAN is typically 20 to 30% too narrow, by our tests."], "caution": "Some of these results are doubtful; see the notes after them.", "values": {"net_doping_per_cm3": [1e+18, 1e+19, 1e+20, 1e+21], "seebeck_coefficient_microvolt_per_K": {"300 K": [638, 442, 257, 93], "600 K": [730, 532, 335, 145], "900 K": [767, 569, 371, 174]}, "seebeck_coefficient_with_scattering_by_density_of_states_microvolt_per_K": {"300 K": [466, 275, 133, 77], "600 K": [647, 451, 267, 130], "900 K": [731, 533, 340, 170]}, "seebeck_coefficient_by_axis_microvolt_per_K": {"a": {"300 K": [639, 443, 258, 94], "600 K": [732, 533, 336, 146], "900 K": [769, 570, 372, 176]}, "c": {"300 K": [617, 421, 236, 74], "600 K": [699, 500, 303, 109], "900 K": [726, 528, 329, 127]}}, "conductivity_over_relaxation_time_1e18_per_ohm_m_s": {"300 K": [0.05, 0.5, 4.9, 46], "600 K": [0.046, 0.46, 4.6, 44], "900 K": [0.043, 0.43, 4.3, 41]}, "conductivity_over_relaxation_time_by_axis_1e18_per_ohm_m_s": {"a": {"300 K": [0.071, 0.71, 7.0, 66], "600 K": [0.066, 0.66, 6.5, 63], "900 K": [0.062, 0.62, 6.2, 60]}, "c": {"300 K": [0.0092, 0.091, 0.87, 6.7], "600 K": [0.0069, 0.069, 0.67, 5.5], "900 K": [0.0055, 0.054, 0.54, 4.5]}}, "undoped_seebeck_coefficient_microvolt_per_K": {"900 K": 771}, "undoped_seebeck_coefficient_with_scattering_by_density_of_states_microvolt_per_K": {"900 K": 710}, "undoped_seebeck_coefficient_by_axis_microvolt_per_K": {"a": {"900 K": 760}, "c": {"900 K": 1055}}, "undoped_conductivity_over_relaxation_time_1e18_per_ohm_m_s": {"900 K": 0.00015}, "undoped_conductivity_over_relaxation_time_by_axis_1e18_per_ohm_m_s": {"a": {"900 K": 0.00022}, "c": {"900 K": 1.7e-05}}, "undoped_carriers_of_each_sign_per_cm3": {"900 K": 2900000000000000.0}, "fermi_level_below_the_valence_band_top_eV": {"300 K": [-0.1, -0.04, 0.03, 0.13], "600 K": [-0.28, -0.16, -0.04, 0.11], "900 K": [-0.49, -0.31, -0.13, 0.08]}, "conductivity_mass_in_electron_masses": {"300 K": [0.56, 0.56, 0.57, 0.61], "600 K": [0.61, 0.61, 0.61, 0.65], "900 K": [0.65, 0.65, 0.65, 0.68]}, "seebeck_mass_in_electron_masses": {"300 K": [3.1, 3.1, 3.3, 3.3], "600 K": [3.1, 3.1, 3.1, 2.9], "900 K": [2.8, 2.8, 2.8, 2.5]}, "highest_power_factor_over_relaxation_time_1e10_W_per_m_K2_s": {"300 K": 47, "600 K": 93, "900 K": 130}, "doping_at_that_power_factor_per_cm3": {"300 K": 5e+20, "600 K": 7e+20, "900 K": 1e+21}, "seebeck_coefficient_at_that_power_factor_microvolt_per_K": {"300 K": 145, "600 K": 169, "900 K": 177}, "gap_of_these_bands_eV": 1.94}, "structure": {"cell": {"a": 4.024, "c": 12.85}, "sites": [["La", "2a", 0, 0, 0], ["Y", "2a", 0, 0, 0.3224], ["O", "4b", 0, 0.5, 0.4023], ["Te", "2a", 0, 0, 0.6629]], "relaxed_in": "r²SCAN", "starting_structure": "a calculated one from the Alexandria database"}, "ground_state": {"method": "r²SCAN", "program": "dft", "energy_above_hull_meV_per_atom": 21, "magnetic_order": "none"}, "notes_on_the_results": {"notes": ["The bands have a gap of 1.94 eV, against a gap of 2.02 eV without spin–orbit coupling. r²SCAN puts empty f bands too low and filled ones too high, so these results would be unreliable if the narrow f bands of La lay near a band edge, which this calculation doesn't tell.", "Within 0.3 eV of their top, the valence bands have maxima at Γ (one valley) and at a point near k = (0.37, 0, 0) (4 valleys, 0.04 eV lower). Here k is in the reciprocal axes of the conventional cell. Valleys with a barrier of under 15 meV between them count as one.", "The undoped values hang on the gap, and the coefficient above all on the assumption that electrons and holes have the same relaxation time. At 900 K they hold only for a perfect crystal, since a real one's defects can outnumber so few carriers. At 900 K the coefficient can be tens of μV/K off, since the sums count no state over 18 kT from the Fermi level. At 300 and 600 K the gap is too wide for the sums to give them."]}, "run_times": {"this_property": ["r²SCAN+SOC single point with band energies (5 atoms, 100 k-points, bands at 48 k-points): 36 s on 4 vCPUs (Intel Xeon).", "r²SCAN+SOC single point with band energies, 2 runs (5 atoms, 100 k-points): 12 s (bands at 239 k-points) and 16 s (bands at 175 k-points) on 16 vCPUs.", "BoltzTraP2, band interpolation and Boltzmann transport (5 atoms, 8 bands, 422 irreducible k-points): 5 s on 4 vCPUs (AMD EPYC).", "BoltzTraP2, band interpolation and search for valleys (5 atoms, 8 bands, 422 irreducible k-points): 4 s on 4 vCPUs (AMD EPYC).", "Together these used 10 vCPU-minutes."]}}